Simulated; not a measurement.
{"formula": "C22H28N2O4", "space_group": "P-1", "property": "band gap under pressure", "method": {"name": "r²SCAN+rVV10, from cells of slightly less and more volume with the shape and atoms relaxed, at 0 K", "program": "dft", "known_error": "In our tests of r²SCAN on nine mostly stiff crystals without moments, the gap's dE/d ln V was on average 1.0 eV from the measured one and its dE/dP 7 meV per GPa, though a soft crystal's error per GPa can be many times that."}, "notes": ["Its molecules, chains or layers are only weakly bound to one another, so the modulus, and any slope per GPa, is rough.", "The remaining notes are on the crystal's structure and ground state.", "In a crystal of molecules, the gap in r²SCAN+rVV10 was typically 35 to 45% narrower than by G₀W₀ in our tests."], "caution": "Some of these results are doubtful; see the notes after them.", "values": {"gap_slope_with_pressure_meV_per_GPa": -78.7, "gap_slope_with_log_volume_eV": 1.01, "least_direct_gap_slope_with_log_volume_eV": 0.91, "hydrostatic_bulk_modulus_GPa": 12.9}, "structure": {"cell": {"a": 6.761, "b": 6.849, "c": 10.541, "alpha": 92.81, "beta": 99.28, "gamma": 101.68}, "sites": [["C", "2i", 0.012, 0.1618, 0.3465], ["C", "2i", 0.052, 0.6609, 0.677], ["C", "2i", 0.1042, 0.5003, 0.0399], ["C", "2i", 0.1163, 0.0234, 0.701], ["C", "2i", 0.1532, 0.2936, 0.0363], ["C", "2i", 0.2485, 0.6674, 0.7488], ["C", "2i", 0.2687, 0.5454, 0.4224], ["C", "2i", 0.3084, 0.0308, 0.7719], ["C", "2i", 0.363, 0.7662, 0.4405], ["C", "2i", 0.3775, 0.8539, 0.7964], ["C", "2i", 0.4195, 0.1396, 0.132], ["H", "2i", 0.0395, 0.1876, 0.0766], ["H", "2i", 0.0653, 0.1609, 0.6816], ["H", "2i", 0.1089, 0.5557, 0.1398], ["H", "2i", 0.1616, 0.1657, 0.403], ["H", "2i", 0.1455, 0.2388, 0.9358], ["H", "2i", 0.2242, 0.6025, 0.0027], ["H", "2i", 0.2757, 0.477, 0.5144], ["H", "2i", 0.29, 0.8435, 0.5066], ["H", "2i", 0.3205, -0.0086, 0.1005], ["H", "2i", 0.3453, 0.4663, 0.3585], ["H", "2i", 0.3472, 0.8322, 0.3482], ["H", "2i", 0.4088, 0.1734, 0.8089], ["H", "2i", 0.4524, 0.5373, 0.8243], ["H", "2i", 0.4737, 0.2094, 0.5206], ["O", "2i", 0.0587, 0.5257, 0.3636], ["O", "2i", 0.3079, 0.4954, 0.7692], ["N", "2i", 0.3577, 0.3012, 0.1074]], "relaxed_in": "r²SCAN+rVV10", "starting_structure": "a measured one from the Crystallography Open Database"}, "ground_state": {"method": "r²SCAN+rVV10", "program": "dft", "energy_above_hull_meV_per_atom": 173, "band_gap_eV": 2.71, "magnetic_order": "none"}, "notes_on_the_results": {"notes": ["With 2% less and more volume (steps of 0.02 in ln V), and the shape and atoms relaxed, the pressure changes by +0.28 and −0.24 GPa, which is a bulk modulus of 12.9 GPa. Each 1% of volume changes a by 0.28%, b by 0.25% and c by 0.47%, and the angles too.", "The r²SCAN+rVV10 gap changes by −22 meV when squeezed and by +18 meV when stretched, so dE/d ln V is 1.01 eV and dE/dP is −78.7 meV per GPa.", "The least direct gap changes by −19 meV when squeezed and by +17 meV when stretched, so its dE/d ln V is 0.91 eV and its dE/dP is −70.5 meV per GPa.", "A slope of under 1 eV in the volume is within the method's error, so even its sign is unsure."]}, "run_times": {"this_property": ["r²SCAN+rVV10 relaxation in a fixed cell, 11 runs (56 atoms, 90 k-points): from 11 s (1 step) to 97 s (7 steps) on 16 vCPUs, summing to 8.8 min.", "r²SCAN+rVV10 single point with band energies, 3 runs (56 atoms, 24 k-points, bands at 46 k-points): 6 to 14 s each on 16 vCPUs, summing to 34 s.", "Together these used 2.5 vCPU-hours."]}}